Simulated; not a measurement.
{"property": "core-level binding energies and their shifts (XPS)", "surface": "bare NiSi(010), in the setting Pnma, whose b is the shortest axis", "species": "SiH(NMe2)3 (tris(dimethylamino)silane), after a reaction on the surface. It is split into C6H18N3Si (bonded to the surface's Si) and H (bonded to the surface's Ni). Within the adsorbate 1 Si–H bond opened. Within the slab 4 Ni–Si bonds opened.", "structure_from": "r²SCAN+rVV10 in our DFT code relaxed it, after a search with a learned potential. That search was for the whole adsorbate and met this product on the way, so other products may lie lower, and the barrier to it wasn't calculated. In that functional it lies at -2.07 eV from the clean slab and the free adsorbate.", "series": ["Core levels of the products of the adsorption of the dimethylaminosilanes on bare NiSi(010), in the setting Pnma, whose b is the shortest axis, changing the number of amino groups", "Core levels of the products of the adsorption of SiH(NMe2)3 on bare silicides and aluminides, changing the compound"], "slab": "The slab was cut from the bulk crystal, with 5 atomic layers. The lowest 2 are held at the bulk's places. Here its cell has 40 Ni, 41 Si, 19 H, 6 C and 3 N in all, on 1.13 nm², which makes 0.89 of the added species per nm². This five-layer slab takes a (1×2) distortion of up to 0.5 Å, which is calculated and not a measured one, and an adsorbate can change it. The clean face is metastable, as a rearranged form of a slab of 80 atoms lies about 0.1 eV lower in r²SCAN+rVV10.", "definition": "A binding energy is the energy that takes one electron out of that atom's core shell, with the other electrons relaxed and the nuclei held, as in the main line of an X-ray photoelectron spectrum (XPS). It counts from the Fermi level. For a shift from a gas, the clean face's work function is added. A shift is this line less the other, so that a positive one is a higher binding energy. Its initial-state part is the change in the depth of the shell's Kohn–Sham level without a hole, and its final-state part is the rest, which is negative where the hole is better screened. Satellites, multiplets and vibrations are left out.", "method": "Plane-wave PAW DFT in VASP 6.6.1, in r²SCAN, RPBE and PBEsol, all on that one structure, with a cutoff of 450 eV, real-space projectors, Gaussian smearing of 0.15 eV, a shifted 3×3 mesh, and the Coulomb kernel cut off across the vacuum. The PAW files are Ni, Si_GW, H, C and N_GW. Each energy is the difference of two self-consistent total energies, with and without the hole (ΔSCF). The hole is spherical and has no spin, and the rest of the core is frozen. The runs have no spin. The electron goes to the Fermi level. Our own classical correction, for a charge and its mirror image with the calculated dipole, takes out the repulsion of the hole's periodic images. Charges are Bader's, from critic2, and count the hole's own. They're only a rough guide to a shift, since a hole makes its atom's basin swell, and the border between two atoms of one element moves easily. So a species' gain of Bader electrons overstates what the hole draws from the slab, most of all where its atom is bonded to the surface. A bond here is a distance within about 0.4 Å of the sum of two covalent radii. For H that is 0.3 Å, so a line's fragment may be named without an H that bridges to the surface.", "scale": "The calculation gives only differences, so each functional is made to match one measured line of each element, which no shift depends on: Si 2p3/2 at 107.1 eV in SiH4 gas (our estimate from the 107.3 eV that Ozaki et al., 2016 give for Si 2p, which we take for the doublet's centre); N 1s at 405.52 eV in NH3 gas (as given by Jana and Herbert, 2023); C 1s at 290.84 eV in CH4 gas (as given by Wang and Chong, 2025); Ni 2p3/2 at 852.8 eV from the Fermi level in NiAl (as given by Hsu et al., 1988).", "known_errors": "Our lab check was on faces of metals, clean and with atoms or small molecules. r²SCAN missed 19 measured shifts of the substrate's own top atoms by 0.07 eV on average, or 20% of their mean size (RPBE by 0.06 eV and PBEsol by 0.06 eV), and by 0.1 at most, and had the right sign in 15 of the 15 of 0.2 eV or more. It missed 34 binding energies by 0.20 eV on average, or 0.05% (RPBE by 0.26 eV and PBEsol by 0.27 eV), and by 0.7 at most. In a change of those from one species or surface to another it missed by 0.29 eV, or 23% of the changes' mean size. That met our own marks. It had no case like this one, with such a species on this sort of substrate, so these values' errors may be larger. The scale of Ni is set in a metallic crystal, and carries over to other materials less well. On such scales r²SCAN's binding energies of gases were off from measurements by -0.1 to +0.1 eV for Sn, -1.2 to -0.3 eV for Ti, -1.1 to -0.3 eV for Cr, +0.3 to +0.4 eV for Fe and +0.2 to +0.9 eV for Co (at most 0.3%), and no other element was tested. A distance between such a line and another element's has that error too, and shifts between like compounds should be surer. On the molecules by which we chose the PAW files, r²SCAN's shifts differed on average from those of all-electron PySCF, whose whole core relaxes, by 0.18 eV for Si (7%; 6 molecules; 0.11 eV in the final-state part alone), 0.04 eV for N (1%; 8 molecules; 0.02 eV in the final-state part alone), 0.05 eV for C (1%; 10 molecules; 0.03 eV in the final-state part alone) and 0.08 eV for Ni (8%; 3 molecules; 0.23 eV in the final-state part alone). In tests on Al, Cu or Ru, a line moved by 0.02 eV on average and 0.07 at most with the holes twice as far apart, at the same coverage (6 holes, in PBEsol); by 0.01 eV on average and 0.02 at most with a finer k-mesh (6 holes, in PBEsol); by 0.04 eV on average and 0.14 at most with a cutoff of 600 eV and exact projectors (6 holes, in r²SCAN). At the top of a tall species the holes' distance moved one by 0.11 eV. No thicker slab of a metal was tested. No shift of a surface species from a free molecule was checked against measurements, and such a one also has the error of the face's vacuum level. The lines are for this coverage, and include the field of the species in the other cells. In three PBEsol tests outside metals, a quarter of the coverage moved a line by 0.14 to 0.37 eV, or 14 to 27% of the species' change to the vacuum level. A line also depends on its structure: bonds 0.02 Å shorter moved one molecule's Hf 4f by 0.22 eV.", "substrate": {"about": "Its own lines are of a hole in a supercell of 96 atoms of the bulk crystal, at the slab's calculated lattice. The scales' crystals have lattices of their own, so even a pure metal's line can differ a little from the one that sets its scale.", "binding_energy_eV": {"Ni 2p3/2": {"r²SCAN": 853.74, "RPBE": 853.68, "PBEsol": 853.66}, "Si 2p3/2": {"r²SCAN": 99.57, "RPBE": 99.68, "PBEsol": 99.77}}, "clean_face's_work_function_eV": {"r²SCAN": 4.72, "RPBE": 4.54, "PBEsol": 4.73}, "work_function_with_the_species_in_r²SCAN_eV": 3.11}, "lines": [{"line": "Si 2p3/2", "atom": "Si1", "which_is": "Si in C6H18N3Si, bonded to 3 N, and to Si of the surface", "atoms_like_it_with_itself": 1, "bond_lengths_ang": {"N": [1.72, 1.79, 1.91], "surface Si": [2.37]}, "height_over_the_clean_face's_outermost_heavy_atom_ang": 2.1, "binding_energy_eV": {"r²SCAN": 101.47, "RPBE": 101.42, "PBEsol": 101.4}, "shifts": [{"from": "the substrate's own line", "eV": {"r²SCAN": 1.91, "RPBE": 1.74, "PBEsol": 1.63}, "initial-state_part_in_r²SCAN_eV": 0.97, "final-state_part_in_r²SCAN_eV": 0.94}, {"from": "free SiH(NMe2)3's Si bonded to H and 3 N", "eV": {"r²SCAN": 0.03, "RPBE": -0.11, "PBEsol": 0.05}, "initial-state_part_in_r²SCAN_eV": 2.54, "final-state_part_in_r²SCAN_eV": -2.51}], "in_r²SCAN": {"bader_charge_without_and_with_the_hole_e": [1.97, 1.6], "species'_gain_of_bader_electrons_with_the_hole": 0.85, "correction_for_the_hole's_images_already_included_eV": -0.03}}, {"line": "N 1s", "atom": "N2", "which_is": "N in C6H18N3Si, bonded to 2 C and Si, and to Si of the surface", "atoms_like_it_with_itself": 1, "bond_lengths_ang": {"C": [1.49, 1.49], "Si": [1.91], "surface Si": [1.97]}, "height_over_the_clean_face's_outermost_heavy_atom_ang": 2.0, "binding_energy_eV": {"r²SCAN": 400.19, "RPBE": 400.14, "PBEsol": 400.25}, "shifts": [{"from": "free SiH(NMe2)3's N bonded to 2 C and Si", "eV": {"r²SCAN": 1.17, "RPBE": 0.98, "PBEsol": 1.07}, "initial-state_part_in_r²SCAN_eV": 3.7, "final-state_part_in_r²SCAN_eV": -2.53}], "in_r²SCAN": {"bader_charge_without_and_with_the_hole_e": [-1.61, -1.39], "species'_gain_of_bader_electrons_with_the_hole": 0.61, "correction_for_the_hole's_images_already_included_eV": -0.03}}, {"line": "C 1s", "atom": "C3", "which_is": "C in C6H18N3Si, bonded to 3 H and N", "atoms_like_it_with_itself": 6, "bond_lengths_ang": {"H": [1.09, 1.09, 1.1], "N": [1.48]}, "height_over_the_clean_face's_outermost_heavy_atom_ang": 2.9, "doubt": "With a hole in every cell the work function is under 2 eV, so the species probably draws too many electrons. In one such test, putting the holes twice as far apart cut those by 30%, and the line by 0.11 eV.", "binding_energy_eV": {"r²SCAN": 286.01, "RPBE": 285.97, "PBEsol": 285.91}, "shifts": [{"from": "free SiH(NMe2)3's C bonded to 3 H and N", "eV": {"r²SCAN": -0.41, "RPBE": -0.54, "PBEsol": -0.47}, "initial-state_part_in_r²SCAN_eV": 1.71, "final-state_part_in_r²SCAN_eV": -2.12}], "in_r²SCAN": {"bader_charge_without_and_with_the_hole_e": [0.3, -0.79], "species'_gain_of_bader_electrons_with_the_hole": 0.57, "range_of_the_like_atoms'_initial-state_shifts_from_this_one_eV": [-0.29, 0.39], "correction_for_the_hole's_images_already_included_eV": -0.05}}, {"line": "N 1s", "atom": "N4", "which_is": "N in C6H18N3Si, bonded to 2 C and Si", "atoms_like_it_with_itself": 1, "bond_lengths_ang": {"C": [1.45, 1.45], "Si": [1.72]}, "height_over_the_clean_face's_outermost_heavy_atom_ang": 3.5, "doubt": "With a hole in every cell the work function is under 2 eV, so the species probably draws too many electrons. In one such test, putting the holes twice as far apart cut those by 30%, and the line by 0.11 eV.", "binding_energy_eV": {"r²SCAN": 399.22, "RPBE": 399.2, "PBEsol": 399.3}, "shifts": [{"from": "free SiH(NMe2)3's N bonded to 2 C and Si", "eV": {"r²SCAN": 0.2, "RPBE": 0.04, "PBEsol": 0.12}, "initial-state_part_in_r²SCAN_eV": 1.92, "final-state_part_in_r²SCAN_eV": -1.72}], "in_r²SCAN": {"bader_charge_without_and_with_the_hole_e": [-1.55, -1.32], "species'_gain_of_bader_electrons_with_the_hole": 0.63, "correction_for_the_hole's_images_already_included_eV": -0.13}}, {"line": "N 1s", "atom": "N5", "which_is": "N in C6H18N3Si, bonded to 2 C and Si", "atoms_like_it_with_itself": 1, "bond_lengths_ang": {"C": [1.47, 1.48], "Si": [1.79]}, "height_over_the_clean_face's_outermost_heavy_atom_ang": 2.3, "binding_energy_eV": {"r²SCAN": 399.4, "RPBE": 399.39, "PBEsol": 399.5}, "shifts": [{"from": "free SiH(NMe2)3's N bonded to 2 C and Si", "eV": {"r²SCAN": 0.37, "RPBE": 0.23, "PBEsol": 0.33}, "initial-state_part_in_r²SCAN_eV": 2.67, "final-state_part_in_r²SCAN_eV": -2.3}], "in_r²SCAN": {"bader_charge_without_and_with_the_hole_e": [-1.48, -1.31], "species'_gain_of_bader_electrons_with_the_hole": 0.62, "correction_for_the_hole's_images_already_included_eV": -0.05}}, {"line": "Si 2p3/2", "atom": "Si6", "which_is": "surface Si bonded to 4 Ni and Si, and to N of the species", "atoms_like_it_with_itself": 1, "bond_lengths_ang": {"Ni": [2.26, 2.3, 2.32, 2.35], "Si": [2.56], "species N": [1.97]}, "height_over_the_clean_face's_outermost_heavy_atom_ang": 0.1, "binding_energy_eV": {"r²SCAN": 99.8, "RPBE": 99.87, "PBEsol": 99.96}, "shifts": [{"from": "the substrate's own line", "eV": {"r²SCAN": 0.23, "RPBE": 0.19, "PBEsol": 0.2}, "initial-state_part_in_r²SCAN_eV": 0.14, "final-state_part_in_r²SCAN_eV": 0.09}], "in_r²SCAN": {"bader_charge_without_and_with_the_hole_e": [0.86, 0.07], "correction_for_the_hole's_images_already_included_eV": 0.0}}, {"line": "Ni 2p3/2", "atom": "Ni7", "which_is": "surface Ni bonded to H and 4 Si", "atoms_like_it_with_itself": 2, "bond_lengths_ang": {"H": [1.65], "Si": [2.21, 2.26, 2.31, 2.33]}, "height_over_the_clean_face's_outermost_heavy_atom_ang": 0.1, "binding_energy_eV": {"r²SCAN": 853.1, "RPBE": 853.06, "PBEsol": 853.05}, "shifts": [{"from": "the substrate's own line", "eV": {"r²SCAN": -0.64, "RPBE": -0.62, "PBEsol": -0.61}, "initial-state_part_in_r²SCAN_eV": -0.63, "final-state_part_in_r²SCAN_eV": -0.01}], "in_r²SCAN": {"bader_charge_without_and_with_the_hole_e": [-0.41, -0.05], "correction_for_the_hole's_images_already_included_eV": 0.0}}, {"line": "Si 2p3/2", "atom": "Si8", "which_is": "surface Si bonded to 4 Ni, and to Si of the species", "atoms_like_it_with_itself": 1, "bond_lengths_ang": {"Ni": [2.27, 2.33, 2.33, 2.35], "species Si": [2.37]}, "height_over_the_clean_face's_outermost_heavy_atom_ang": 0.1, "binding_energy_eV": {"r²SCAN": 99.19, "RPBE": 99.31, "PBEsol": 99.42}, "shifts": [{"from": "the substrate's own line", "eV": {"r²SCAN": -0.37, "RPBE": -0.37, "PBEsol": -0.34}, "initial-state_part_in_r²SCAN_eV": -0.36, "final-state_part_in_r²SCAN_eV": -0.01}], "in_r²SCAN": {"bader_charge_without_and_with_the_hole_e": [0.55, -0.6], "correction_for_the_hole's_images_already_included_eV": 0.0}}], "agreement_of_the_functionals": {"shifts_whose_sign_they_agree_on": 7, "shifts_whose_sign_they_disagree_on": 0, "other_shifts_within_0.1_eV_of_zero_in_one_or_more": 2, "their_mean_span": "0.13 eV, or 22% of the shifts' mean size"}, "clean_face's_top_atoms'_binding_energies_in_r²SCAN_eV": ["Si bonded to 4 Ni and Si, 0.0 Å deep: 98.99", "Ni bonded to 4 Si, 0.0 Å deep: 852.90", "Si bonded to 5 Ni, 0.0 Å deep: 99.49", "Ni bonded to 5 Si, 0.1 Å deep: 852.82", "Ni bonded to 6 Si, 1.4 Å deep: 853.49", "Si bonded to 6 Ni and Si, 1.7 Å deep: 99.35", "Ni bonded to 6 Si, 2.0 Å deep: 853.55"], "structure": {"about": "In Å, with z along the outward normal. The atoms with lines are numbered, and the rest of the species and the slab's nearest atoms follow.", "cell_ang": [[10.179, 0.0, 0.0], [0.0, 11.095, 0.0], [0.0, 0.0, 23.0]], "atoms": ["Si1 0.00 0.00 0.00", "N2 -1.85 0.43 -0.14", "C3 2.27 1.11 0.77", "N4 0.17 -0.95 1.42", "N5 0.94 1.50 0.23", "Si6 -2.23 0.94 -2.01", "Ni7 3.63 -2.84 -2.04", "Si8 0.26 -1.24 -2.00", "C -2.55 -0.82 0.28", "C -2.40 1.50 0.74", "H -2.38 -0.99 1.34", "H -2.19 -1.68 -0.29", "H -3.62 -0.71 0.08", "H -2.11 2.48 0.37", "H -2.05 1.36 1.76", "H -3.49 1.45 0.71", "C 0.52 2.72 0.95", "H -0.35 3.16 0.50", "H 1.33 3.45 0.87", "H 0.34 2.53 2.02", "H 2.98 1.91 0.56", "H 2.63 0.20 0.28", "H 2.22 0.93 1.84", "C 0.08 -0.41 2.77", "C 0.17 -2.40 1.43", "H 0.08 0.68 2.76", "H 0.92 -0.75 3.38", "H -0.84 -0.74 3.27", "H -0.74 -2.80 1.90", "H 0.24 -2.80 0.42", "H 1.03 -2.78 2.00", "H 2.27 -2.66 -1.12", "Si 5.32 -1.41 -2.10", "Si 4.63 -3.94 -3.74", "Ni -3.94 2.41 -2.16", "Ni -1.40 -2.78 -2.17", "Ni -1.41 3.07 -2.28", "Si 2.92 -5.04 -2.08", "Ni -1.30 -0.51 -3.56", "Ni 1.27 0.10 -3.62", "Si 2.16 -2.06 -3.67", "Ni -3.83 0.08 -3.51", "Ni 1.23 -3.38 -2.12", "Ni 1.13 2.33 -1.97", "Si -0.35 1.65 -3.60", "Ni 6.22 -3.52 -2.20", "Si 2.90 1.02 -2.28", "Ni 3.82 -0.52 -3.68", "Si 0.32 4.51 -2.09", "Ni 3.76 3.10 -2.22", "Si -0.39 -3.93 -3.72", "Si -2.99 3.57 -3.78", "Si -2.22 0.66 -5.32", "Ni 3.73 -2.59 -5.38", "Si 0.30 -1.08 -5.35"]}, "run_times": ["the ground state of a slab in VASP, in PBEsol and then RPBE and then r²SCAN (109 atoms): 1,690 s on 16 vCPUs (AMD EPYC).", "a core hole of a slab in VASP, in PBEsol and then RPBE and then r²SCAN, 8 runs (109 atoms): 1,440 to 2,796 s each on 16 vCPUs (AMD EPYC, Intel Xeon)."]}